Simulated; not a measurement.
{"formula": "RbFeBP2O8(OH)", "space_group": "P2_1/c", "property": "Bader charges", "method": {"name": "r²SCAN+U (U = 2.5 eV on Fe), with Bader's analysis of the density", "program": "our DFT code", "known_error": "In our tests on over 100 crystals, our DFT code's and VASP's mean charges of an element differed by 0.01 e in the median, and by about 0.3 e at most, in perchlorates, where our DFT code's match a calculation with all the electrons."}, "notes": ["Sites are numbered by element in the order of the structure's list, and are given only where an element's atoms differ by 0.05 e or more.", "A Bader charge is not an oxidation state: in a salt it's usually smaller, and in an alloy it also counts how the atoms share the space.", "Our own script averages the atoms' charges, and gives any maximum of the density on a bond between two like atoms of a non-metal or metalloid to those atoms.", "The remaining notes are on the crystal's structure and ground state.", "In our tests on oxides, the gap in r²SCAN with a U missed measured ones by 0.5 eV on average, and was about as often too wide as too narrow.", "r²SCAN+U can choose the wrong magnetic order, or give one to a crystal that really has none."], "structure": {"cell": {"a": 9.43, "b": 8.342, "c": 9.721, "beta": 102.06}, "sites": [["Rb", "4e", 0.1917, 0.0996, 0.065], ["Fe", "4e", 0.2076, 0.6559, 0.9328], ["H", "4e", 0.4003, 0.0777, 0.5055], ["B", "4e", 0.3342, 0.0598, 0.6943], ["P", "4e", 0.075, 0.5613, 0.2079], ["P", "4e", 0.4207, 0.7401, 0.7185], ["O", "4e", 0.0748, 0.5116, 0.8072], ["O", "4e", 0.0905, 0.6648, 0.0826], ["O", "4e", 0.1066, 0.6529, 0.3477], ["O", "4e", 0.1892, 0.0792, 0.7238], ["O", "4e", 0.3139, 0.0509, 0.5389], ["O", "4e", 0.3473, 0.6292, 0.8061], ["O", "4e", 0.3641, 0.7185, 0.5619], ["O", "4e", 0.4128, 0.2058, 0.7464], ["O", "4e", 0.41, 0.582, 0.2634]], "relaxed_in": "r²SCAN+U (U = 2.5 eV on Fe)", "starting_structure": "a calculated one from the Materials Project"}, "values": {"mean_charges_e": {"Rb": 0.91, "Fe": 2.06, "H": 0.6, "B": 2.45, "P": 3.89, "O": -1.53}, "charges_of_unlike_sites_e": {"O1": -1.52, "O2": -1.52, "O3": -1.51, "O4": -1.61, "O5": -1.37, "O6": -1.52, "O7": -1.52, "O8": -1.61, "O9": -1.62}, "mean_basin_volumes_Å3": {"Rb": 26.9, "Fe": 7.5, "H": 3.0, "B": 1.1, "P": 2.8, "O": 15.5}}, "ground_state": {"method": "r²SCAN+U", "program": "our DFT code", "energy_above_hull_meV_per_atom": 0, "magnetic_order": "antiferromagnetic"}, "run_times": {"this_property": ["Our DFT code, r²SCAN+U single point with Bader charges (60 atoms, 54 k-points, spin-polarised): 2.8 min on 16 vCPUs (AMD EPYC)."]}}